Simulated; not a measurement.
{"formula": "Ca2MgIr2", "space_group": "Immm", "property": "magnetic moments under pressure", "method": {"name": "r²SCAN, from cells of slightly less and more volume with the shape and atoms relaxed, at 0 K", "program": "dft", "known_error": "In our tests of r²SCAN on three strongly magnetic metals, the net moment's fall with pressure was within 12% of the measured one in two of them, but three times too small in YFe₂, and in 29 crystals whose d ln m/d ln V was 1 or more, another meta-GGA found no magnetic order in half, and typically differed by a factor of two in the rest."}, "notes": ["The values leave out spin–orbit coupling."], "caution": "The crystal's structure or ground state is in some doubt; see the notes after the results.", "structure": {"cell": {"a": 4.367, "b": 5.547, "c": 8.852}, "sites": [["Ca", "4i", 0, 0, 0.3001], ["Mg", "2b", 0, 0.5, 0.5], ["Ir", "4g", 0, 0.2728, 0]], "relaxed_in": "r²SCAN", "starting_structure": "a calculated one, made by putting other elements into a structure from the Materials Project or the Crystallography Open Database and relaxing it with the learned potential PET-OMat"}, "values": {"log_moment_slope_with_log_volume": 4.16, "hydrostatic_bulk_modulus_GPa": 77.6}, "ground_state": {"method": "r²SCAN", "program": "dft", "energy_above_hull_meV_per_atom": 15, "magnetic_order": "ferromagnetic", "kind_of_order_is_decided_in_this_method": false}, "notes_on_the_results": {"notes": ["With 2% less and more volume (steps of 0.02 in ln V), and the shape and atoms relaxed, in the same magnetic order, the pressure changes by +1.61 and −1.49 GPa, which is a bulk modulus of 77.6 GPa. Each 1% of volume changes a by 0.37%, b by 0.10% and c by 0.53%.", "The integral of the spin density's size, which is 0.15 μB per atom, changes by −8.25% when squeezed and by +8.39% when stretched, so d ln m/d ln V is 4.16. The net moment changes by −0.039 and +0.040 μB per formula unit.", "The remaining notes are on the crystal's structure and ground state.", "The magnetic order is undecided, since the lowest states are too close to rank with confidence. DFT often gives a metal weak moments that the real one lacks, so this one's may not be real.", "The moments vanish in a run with spin–orbit coupling, so the magnetic order that is given may exist only without it."]}, "run_times": {"this_property": ["r²SCAN relaxation in a fixed cell, 6 runs (5 atoms, 864 k-points, spin-polarised): from 13 s (2 steps) to 22 s (4 steps) on 16 vCPUs (AMD EPYC), summing to 94 s."]}}